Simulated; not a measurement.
{"formula": "Tm2Ni3B6", "space_group": "Cmmm", "property": "optical response and colour of a metal", "method": {"name": "r²SCAN", "program": "our DFT code", "known_error": "In our tests on 21 metals, its reflectance near 633 nm missed the measured one by 4 percentage points in the median, but by 19 to 28 in copper, TiN and AuAl₂, and in an earlier test by 38 in VN."}, "notes": ["The spectrum is that of independent particles, without local fields or spin–orbit coupling. The free electrons' damping isn't calculated, but taken as 0.1 eV. The transitions between bands are smeared by 0.1 eV, and their lifetimes, which would smooth peaks and dips, are left out.", "A reflectance is a flat surface's at normal incidence, and the colour is that of its mirror reflection in daylight. They and ε are means over polarisations. The film is free-standing and has that mean ε, and the sunlight is AM1.5G. The sphere is far smaller than the wavelength, and a value for a range is a mean over photon energy.", "These are the figures of the magnetic order that is given, and can change much with that order. The plasma energy and colour can be far off if the moments are false. The 4f electrons of Tm are held in the core, so every transition from or to them is missing.", "The lowest plasmon is taken as the first energy at which ε₁ rises through zero with an ε₂ under 2, or under 5 if that zero is sharp. The strongest peak of energy loss can lie far higher. Over 8 eV ε₁ often grazes zero, so the plasmon can be many eV wide, and another zero could have counted. Its energy hasn't been tested against measurement.", "The remaining notes are on the crystal's structure and ground state.", "Tm is calculated as trivalent, with its 4f electrons held in the core, so their moment and levels are left out. Its PAW file is pslibrary's, regenerated with an added f projector that was set by agreement with VASP."], "caution": "The crystal's structure or ground state is in some doubt; see the notes after the results.", "structure": {"cell": {"a": 7.63, "b": 8.569, "c": 3.422}, "sites": [["Tm", "4i", 0, 0.2245, 0], ["Ni", "2c", 0.5, 0, 0.5], ["Ni", "4g", 0.2734, 0, 0], ["B", "4h", 0.1126, 0, 0.5], ["B", "8q", 0.2337, 0.3502, 0.5]], "relaxed_in": "r²SCAN", "starting_structure": "a calculated one from the Materials Project"}, "values": {"unscreened_plasma_energy_of_free_electrons_eV": 3.36, "least_unscreened_plasma_energy_over_polarisations_eV": 2.77, "polarisation_of_plasmon_and_onset": "along c", "lowest_plasmon_eV": 19.12, "interband_onset_eV": null, "reflectance_percent": {"450 nm": 49, "550 nm": 52, "633 nm": 59, "650 nm": 59}, "permittivity_at_633_nm": {"ε1": -5.1, "ε2": 20}, "interband_ε2": {"0.5 eV": 45, "0.75 eV": 36, "1 eV": 33, "1.25 eV": 35, "1.5 eV": 30, "2 eV": 18, "3 eV": 12, "5 eV": 6.1}, "plasmonic_quality_−ε1/ε2_at_633_nm": 0.26, "colour_CIELAB": {"L*": 78, "a*": 4, "b*": 5, "C*": 6}, "sunlight_absorbed_by_an_opaque_piece_percent": 43, "daylight_through_a_10_nm_film_percent": 28, "width_of_hyperbolic_range_eV": 0.0, "absorption_of_a_small_sphere_in_water_um2_per_um3": {"400 to 700 nm": 18, "700 to 1350 nm": 4.5}, "mean_interband_ε2_from_800_to_2500_nm": 36}, "ground_state": {"method": "r²SCAN", "program": "our DFT code", "energy_above_hull_meV_per_atom": 0, "magnetic_order_without_4f_moments": "ferromagnetic"}, "notes_on_the_results": {"notes": ["The free electrons' plasma energy is 3.36 eV (2.8 along a, 3.5 along b and 3.7 along c). The plasmon is given for light polarised along c, where the crystal conducts best. That polarisation's ε₁ first rises through zero at 0.70 eV, but with an ε₂ of 28 that is too damped to count as a plasmon. The lowest zero that is sharp, or has little loss, is the plasmon at 19.12 eV.", "For light polarised along c, the ε₂ of the transitions between bands is already over 1 at 0.3 eV, the lowest energy that is looked at, so no onset is given. A clear window, in which it stays under 1 just above the plasmon, is looked for only where the plasmon lies under 5 eV.", "At 633 nm, depending on the polarisation, it reflects 61% along a, 59% along b and 57% along c, a contrast of 4 points.", "The absorption of a small sphere of it in water has no strong, clear peak between 0.5 and 5 eV, but rises to 52 μm² per μm³ by 5 eV. The sphere's plasmon needs ε₁ near −3.5 and a small ε₂.", "From 0.42 eV to 1.56 eV, ε₁ is negative for one polarisation and positive for another, and that is the widest of several such stretches. But to count as hyperbolic it has to be larger in size than ε₂ in both, and no such range is 0.05 eV wide. Within that stretch it comes nearest at 1.38 eV, where ε is 7.6 + 37i along a, −5.8 + 29i along b and −0.08 + 32i along c.", "The remaining notes are on the crystal's structure and ground state.", "DFT often gives a metal weak moments, outside its 4f shells, that the real one lacks, so this one's may not be real."]}, "run_times": {"this_property": ["Our DFT code, r²SCAN single point with independent-particle optics (11 atoms, 768 k-points, 64 empty bands, spin-polarised): 35 min on 16 vCPUs (AMD EPYC)."]}}